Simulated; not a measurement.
{"formula": "NaPb2CeS4", "space_group": "P2/m", "property": "band gap", "method": {"name": "HSE06, without phonons or spin–orbit coupling", "program": "dft", "known_error": "We have no test on such magnets, and in our tests on 44 magnetic insulators of 3d metals HSE06 missed the measured gap by 0.7 eV on average."}, "notes": ["Whether the gap is direct is judged in the zone of the magnetic cell, which is 4 times as large as the crystal's primitive cell and folds its bands.", "Spin–orbit coupling, which is left out, may narrow this gap.", "In our tests on 186 insulators with lead, it took 0.3 eV off the gap in the median, and up to 1.4.", "The remaining notes are on the crystal's structure and ground state.", "r²SCAN leaves the 4f electron of trivalent Ce at the Fermi level, which can make an insulator a metal. A partly filled 4f shell has several states in r²SCAN, and a calculation can end in one that is up to 0.1 eV per atom above the lowest.", "r²SCAN+rVV10 can choose the wrong magnetic order, or give one to a crystal that really has none."], "caution": "Some of these results are doubtful; see the notes after them.", "structure": {"cell": {"a": 7.063, "b": 4.166, "c": 7.253, "beta": 108.73}, "sites": [["Na", "1a", 0, 0, 0], ["Pb", "1f", 0, 0.5, 0.5], ["Pb", "1g", 0.5, 0, 0.5], ["Ce", "1e", 0.5, 0.5, 0], ["S", "2m", 0.2571, 0, 0.764], ["S", "2n", 0.2545, 0.5, 0.2406]], "relaxed_in": "r²SCAN+rVV10", "starting_structure": "a calculated one from the Alexandria database"}, "values": {"band_gap_eV": 2.17, "gap_type": "direct", "least_direct_gap_eV": 2.17, "band_gap_with_spin_orbit_eV": null}, "ground_state": {"method": "r²SCAN+rVV10", "program": "dft", "energy_above_hull_meV_per_atom": 29, "band_gap_eV": 0.83, "band_gap_with_spin_orbit_eV": 0.68, "magnetic_order": "antiferromagnetic", "kind_of_order_is_decided_in_this_method": false}, "notes_on_the_results": {"notes": ["HSE06's result is from a start with the d or f orbitals filled another way.", "From the usual start a spin shrank or turned over, and the run ended within 1 meV per atom of it, with no atom moved.", "HSE06 with spin–orbit coupling isn't set up here for magnets. The change that the coupling makes in r²SCAN+rVV10 would leave a gap of 2.03 eV, but what it does to this partly filled shell there needn't hold in HSE06.", "The remaining notes are on the crystal's structure and ground state.", "The magnetic order is undecided, since the states that were compared may fill their orbitals differently.", "The ground state's band edges weren't searched for again with spin–orbit coupling, so its gap with that may be too wide.", "A run with spin–orbit coupling can settle in several states, so it was started both afresh and from the saved density of a run without the coupling. The start from the density gives the values with the coupling, since it ended 141 meV per Ce atom below the fresh start, which had a gap of 0.21 eV. These starts can't rule out a still lower state. Each run that read the density was on the DFT code, and its time includes a repeat of the run that saved it."]}, "run_times": {"this_property": ["HSE06 single point with band energies, 2 runs (32 atoms, 15 k-points, bands at 10 k-points, spin-polarised): 23 to 30 min each on 32 vCPUs (Intel Xeon).", "PBEsol+U single point, 2 runs (32 atoms, 6 k-points, spin-polarised): 56 s to 1.9 min each on 4 vCPUs (Intel Xeon).", "PBEsol+U search for the lowest filling of the orbitals (32 atoms, 6 k-points, spin-polarised, light settings): 4.0 min on 4 vCPUs (Intel Xeon).", "Together these used 28 vCPU-hours."]}}